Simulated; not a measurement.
{"formula": "Y4MgSe5", "space_group": "I4/m", "property": "Bader charges", "method": {"name": "r²SCAN, with Bader's analysis of the density", "program": "our DFT code", "known_error": "In our tests on over 100 crystals, our DFT code's and VASP's mean charges of an element differed by 0.01 e in the median, and by about 0.3 e at most, in perchlorates, where our DFT code's match a calculation with all the electrons."}, "notes": ["Sites are numbered by element in the order of the structure's list, and are given only where an element's atoms differ by 0.05 e or more.", "A Bader charge is not an oxidation state: in a salt it's usually smaller, and in an alloy it also counts how the atoms share the space.", "Our own script averages the atoms' charges, and gives any maximum of the density on a bond between two like atoms of a non-metal or metalloid to those atoms.", "Electrons between the atoms, as in an electride, count as an atom's unless the density has a maximum there."], "structure": {"cell": {"a": 9.033, "c": 5.72}, "sites": [["Y", "8h", 0.1958, 0.4037, 0], ["Mg", "2a", 0, 0, 0], ["Se", "2b", 0, 0, 0.5], ["Se", "8h", 0.0965, 0.7158, 0]], "relaxed_in": "r²SCAN", "starting_structure": "a calculated one from the Alexandria database"}, "values": {"mean_charges_e": {"Y": 1.68, "Mg": 1.68, "Se": -1.68}, "charges_of_unlike_sites_e": {"Se1": -1.63, "Se2": -1.69}, "mean_basin_volumes_Å3": {"Y": 16.3, "Mg": 6.2, "Se": 32.4}}, "ground_state": {"method": "r²SCAN", "program": "our DFT code", "energy_above_hull_meV_per_atom": 83, "magnetic_order": "none"}, "run_times": {"this_property": ["Our DFT code, r²SCAN single point with Bader charges (10 atoms, 384 k-points): 35 s on 4 vCPUs (Intel Xeon)."]}}